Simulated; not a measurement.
{"material": "amorphous Hf₆₅Ta₃₅ oxide", "nominal_atomic_percent": {"Hf": 20.47, "O": 68.5, "Ta": 11.02}, "how_its_cells_were_made": "The learned potential PET-MAD-S 1.6 cooled 6 melts of about 100 atoms (starting temperature 4400 to 4500 K) at 96 to 99 K/ps, with its pressure corrected to DFT's, to 45% of their starting temperature, and then to 300 K in a few ps. VASP, in r²SCAN+rVV10 without spin, then relaxed each glass's atoms and volume at 0 K. Springs kept the hot anions from pairing. So fast a quench leaves more disorder than a real glass has, and the composition may really crystallise or unmix.", "cell": "Number 2 of 6. One cell's values scatter about the glass's.", "atoms_in_the_cell": {"Hf": 21, "O": 67, "Ta": 10}, "structure": {"method": "A learned potential's quench, last relaxed in r²SCAN+rVV10 by our DFT code.", "cubic_cell_side_angstrom": 10.743, "positions_angstrom": {"Hf": [[5.43, 7.41, 5.01], [0.3, 3.96, 0.54], [5.88, 0.25, 5.16], [9.5, 10.19, 6.67], [5.42, 4.44, 7.06], [10.31, 9.24, 9.72], [1.36, 0.6, 4.93], [3.52, 3.23, 0.65], [8.96, 1.67, 9.06], [3.13, 5.76, 2.9], [7.94, 7.27, 7.25], [3.31, 3.06, 5.4], [2.22, 6.39, 10.41], [5.09, 8.94, 7.91], [5.6, 2.74, 3.28], [5.48, 6.73, 10.37], [3.59, 1.07, 8.04], [9.45, 7.55, 3.93], [2.32, 8.63, 6.2], [7.61, 4.41, 9.51], [9.11, 6.52, 0.24]], "O": [[3.97, 5.51, 0.64], [6.98, 5.63, 0.52], [2.07, 4.28, 10.29], [6.89, 2.19, 4.94], [9.43, 3.63, 8.57], [0.3, 6.14, 0.22], [10.45, 3.13, 2.34], [3.17, 7.56, 4.07], [8.98, 8.47, 0.11], [6.76, 0.67, 3.16], [9.14, 4.46, 0.19], [7.86, 10.67, 5.41], [1.41, 8.41, 9.89], [0.49, 8.37, 3.31], [5.64, 5.12, 9.08], [8.79, 5.55, 6.48], [5.29, 2.13, 1.29], [4.35, 1.51, 4.42], [7.33, 6.99, 4.14], [0.2, 10.33, 0.56], [2.24, 0.57, 9.59], [9.03, 1.67, 7.0], [1.39, 4.83, 2.24], [1.86, 2.24, 1.16], [5.58, 9.28, 3.93], [5.01, 4.05, 5.0], [0.32, 4.06, 6.45], [4.51, 2.6, 7.09], [1.53, 2.51, 4.32], [6.58, 10.49, 0.76], [5.13, 6.19, 3.31], [1.57, 6.13, 8.48], [7.22, 3.68, 7.51], [10.14, 0.14, 8.62], [7.34, 2.57, 10.31], [9.28, 0.99, 2.48], [3.08, 9.73, 1.28], [4.4, 2.18, 9.72], [6.39, 7.8, 8.91], [2.32, 1.48, 6.53], [7.23, 0.54, 9.0], [3.89, 3.78, 2.63], [7.02, 4.15, 2.87], [10.29, 2.06, 10.66], [10.28, 5.7, 4.16], [2.4, 7.29, 1.69], [0.74, 9.89, 6.4], [9.18, 8.67, 8.09], [1.13, 7.1, 6.0], [8.42, 6.22, 9.04], [9.39, 3.11, 4.7], [8.75, 6.49, 2.22], [2.74, 9.84, 4.64], [6.16, 7.81, 1.47], [4.71, 10.36, 9.57], [6.48, 8.68, 6.41], [4.1, 7.7, 6.59], [3.84, 7.79, 9.8], [8.44, 9.12, 2.87], [1.32, 0.1, 2.9], [6.21, 6.16, 6.41], [10.13, 0.52, 4.9], [3.28, 4.72, 6.92], [9.12, 8.3, 5.71], [2.19, 4.91, 4.65], [3.01, 9.57, 7.91], [5.03, 0.04, 6.95]], "Ta": [[6.0, 1.14, 10.36], [0.42, 4.11, 3.82], [6.76, 9.48, 2.34], [8.53, 1.35, 4.19], [9.07, 3.71, 6.64], [2.87, 9.68, 10.14], [6.9, 5.94, 2.53], [0.24, 1.12, 1.57], [1.56, 5.46, 6.77], [2.2, 8.88, 2.87]]}}, "density": {"method": "The volume that VASP's r²SCAN+rVV10 gave after the learned potential's quench.", "known_error": "It was 4% from the measured density (root mean square) in 45 oxide glasses and dense films.", "g_per_cm3": 8.88}, "thermal_conductivity": {"method": "Calculated by the harmonic theory of Allen and Feldman, in r²SCAN+rVV10 without spin, by our plane-wave PAW DFT code. That relaxed the cell's atoms again at its volume, to 0.003 eV/Å, and found its force constants by perturbation theory, at 500 eV and Γ. They were interpolated to 4×4×4 wavevectors, with the long-ranged forces of the Born charges. A mode's diffusivity sums its couplings to the others by the heat flux, and we gave that sum's delta function a Gaussian's standard deviation of 1.2 meV, which is four spacings of the lower half of the modes. The modes have Bose–Einstein statistics, and the structure is frozen at every temperature. Anharmonicity, the long free paths of sound waves, any electrons' heat and a film's interfaces are left out.", "known_error": "It usually reads low, and it failed its check on films. For about 55 bulk oxide glasses at room temperature, it gave a median 0.8 of the measured value, and 0.65 to 1.1 for eight in ten. About a quarter of those were measured as diffusivities, which we multiplied by our own heat capacities. For 19 oxide and nitride films the median was 0.8 too, but that range was 0.5 to 1.6, and it predicted the changes between one laboratory's films no better than assuming none. In–Zn and In–Ga–Zn oxides read 0.45 to 0.75, and no oxide of Hf or Zr could be checked. Other temperatures are nearly unchecked, and the cold values can be much lower still, as Si₃N₄'s was at 100 K.", "at_300_k_w_per_m_k": 0.799, "along_x_y_and_z_at_300_k_w_per_m_k": [0.734, 0.862, 0.8], "by_temperature_w_per_m_k": {"100 K": 0.384, "150 K": 0.532, "200 K": 0.648, "250 K": 0.735, "300 K": 0.799, "400 K": 0.88, "500 K": 0.927, "600 K": 0.955}}, "dielectric_response": {"method": "Perturbation theory in r²SCAN+rVV10 by our DFT code, on a shifted 2×2×2 mesh, with the ions' part from the harmonic modes at Γ. One soft mode can dominate that part in a cell.", "known_error": "These weren't themselves checked against measurements. In 356 oxide cells both constants were a median 2% above those of a method in VASP, whose static constant erred by about 25% against measured oxides. That one was 1.6 to 1.8 times too high for five of nine films with much La or Zr, and only 0.4 to 0.6 of the four highest measured constants, those of Nb₂O₅, SrTa₂O₆, LaLuO₃ and a bismuth borate.", "electronic_dielectric_constant": 4.41, "static_dielectric_constant": 18.3, "mean_born_charges_e": {"Hf": 5.1, "O": -2.48, "Ta": 5.92}}, "run_times": ["r²SCAN+rVV10 relaxation, perturbation theory with a field and Allen–Feldman sums in our DFT code (98 atoms): 699 s on 16 vCPUs (AMD EPYC)."]}